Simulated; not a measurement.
{"material": "amorphous SiO₂/largely crystalline HfO₂ with an oxide layer of 50% Gd and 50% Ti", "family": "dipole layers between amorphous silica and largely crystalline hafnia", "design": {"dopant": "Gd", "codopant": "Ti", "share": 50}, "added_cations_1e14_per_cm2": {"Gd": 3.63, "Ti": 3.63}, "method": "Learned potentials made this structure. NEP89 quenched the two films, and PET-MAD relaxed them, and then, with every mass set to 25 u, melted the middle of the stack at 5000 K, held it at 3200 K for 4.5 ps, cooled it to 1400 K in 9 ps and then to 100 K, and relaxed it. r²SCAN in VASP at 420 eV (PAW, Γ point, dipole correction) then relaxed it for up to 12 steps, towards 0.12 eV/Å. Atoms tagged 0 stayed where the potentials put them, and those tagged 2 moved as one body. A threshold shift is the vacuum step of a blank, which is the same stack with a layer of HfO₂, less this stack's. The learned potential is poor for open 4f shells, so it melted Y in place of Gd, and only the DFT relaxation tells the two apart. There Gd is trivalent, with its 4f electrons held in the core, so their levels are left out of the gap. Our DFT code has no PAW file of Eu, Gd or Yb with 4f in the core, so VASP calculated these cells. The undoped ones are our DFT code's.", "check_against_measurements": "This method missed its check: for six elements, differences between mean shifts were 0.32 V off, where 0.25 was allowed and predicting no change gives 0.44. That supports a large change's direction, and not its size. The other quantities are unchecked. Measured with Gd alone, in other stacks: about −0.35 V from a cap of unknown dose, though +0.11 V without the gate's silicon overlayer (Caraveo-Frescas et al., Applied Physics Letters, 2012). Measured with Ti alone, in other stacks: about +0.25 V for 1 nm of its oxide (Maeng et al., Applied Physics Letters 96, 082905, 2010).", "limits": "There is no silicon channel, gate metal or fixed charge, and the layer was put at the interface by hand. The potentials have no explicit long-range electrostatics. PET-MAD's energies favour large dipoles more than r²SCAN's do, so it probably exaggerates differences between layers. The slab's free faces can set its gap. The melt's height is fixed by an assumed volume for each oxide, which the added thickness mostly repeats.", "note": "This is one small glass. Its step scatters from glass to glass by 0.6 to 1.2 V, depending on the layer, so only the mean of many is a prediction. A state's shares are of its weight inside VASP's PAW spheres, and another division would give other shares.", "zero_of_the_shifts": "The blank only adds HfO₂ to HfO₂, which should shift nothing, yet its vacuum step lies 0.26 ± 0.05 V from that of the stack with no layer, for an unknown cause. So the zero of these shifts is unsure by about that much, and those from the blank were mostly more negative than the measured ones.", "threshold_shift_of_all_cells_V": {"mean": -0.309, "standard_error": 0.072, "cells": 126, "mean_from_the_stack_with_no_layer": -0.04}, "r2SCAN": {"vacuum_step_hafnia_less_silica_eV": -2.559, "slab_gap_eV": 2.634, "highest_filled_state_shares": {"Si": 0.01, "O": 0.95, "Hf": 0.0, "Ti": 0.0, "Gd": 0.03}, "lowest_empty_state_shares": {"Si": 0.01, "O": 0.1, "Hf": 0.01, "Ti": 0.88, "Gd": 0.01}, "threshold_shift_V": 0.254, "largest_force_left_eV_per_angstrom": 0.79, "dopants": {"Gd": {"effective_coordination_number": 4.22, "oxygen_bond_angstrom": 2.241, "share_of_its_oxygens_on_Si": 0.5, "share_of_its_oxygens_on_Hf": 0.31}, "Ti": {"effective_coordination_number": 4.74, "oxygen_bond_angstrom": 1.902, "share_of_its_oxygens_on_Si": 0.25, "share_of_its_oxygens_on_Hf": 0.5}}, "Si_O_Si_bridges": 42, "oxygens_on_one_Si": 12, "O_O_bonds": 0}, "structure_from_the_learned_potentials": {"cell_angstrom": [10.5, 10.5, 29.0], "elements": "Si O Si Si Si O O Si O O Si O O O O O Si O Si O O O O Si O Si Si O O O O Si O O O Si Si Si O O O Si Si Si Si O Si O O O O O O Si O O Si O O O O O O O O O Si O O Si O O Hf Hf O O O O Hf O Hf O O O O O O O Hf O O O O Hf Hf O O O Hf Hf O O Hf Hf O O O Hf O O O O O O O Hf Hf O Hf O O O O O O O O Hf O Hf O Hf Hf O O Hf O Hf O Hf O Hf Hf O O O O O Ti O Ti Gd O O O O Ti O Gd O Ti Gd O Gd O O", "tags": "0001010000011000011101010110001101000011101101101010110000110100111010112122212111221112112122221221222122112211222122111122111212112112212211111111111111111111111111", "positions_angstrom": [[4.517, 4.554, 6.129], [3.075, 4.313, 6.823], [4.161, 9.939, 6.146], [8.08, 7.46, 12.021], [8.043, 7.101, 6.212], [3.937, 0.946, 10.237], [4.951, 3.144, 5.473], [3.866, 0.668, 8.627], [1.1, 3.578, 8.489], [8.564, 9.489, 8.578], [5.426, 1.963, 6.49], [9.904, 9.88, 10.945], [0.322, 3.864, 12.667], [9.339, 2.092, 8.218], [1.422, 2.11, 6.382], [8.844, 5.83, 5.616], [1.598, 0.598, 6.963], [7.868, 8.437, 13.251], [2.888, 1.598, 11.356], [7.852, 8.264, 10.626], [9.036, 8.365, 6.274], [5.213, 4.398, 11.804], [6.899, 2.22, 7.055], [7.95, 4.491, 13.895], [2.257, 0.732, 8.441], [5.586, 5.834, 11.225], [9.163, 8.87, 9.924], [7.51, 6.721, 7.71], [4.508, 1.939, 7.844], [8.569, 0.456, 6.321], [0.796, 5.346, 10.529], [0.359, 6.893, 10.816], [5.689, 4.797, 7.236], [9.65, 6.922, 11.905], [2.621, 10.382, 5.927], [6.006, 6.187, 8.008], [9.541, 4.578, 6.331], [8.461, 1.982, 6.836], [2.589, 5.308, 12.41], [5.782, 5.984, 9.596], [10.27, 7.709, 9.543], [9.264, 9.726, 7.11], [1.538, 4.366, 11.608], [9.424, 7.166, 16.587], [1.624, 3.633, 6.936], [1.622, 0.592, 11.554], [0.174, 0.172, 12.13], [5.227, 0.574, 5.675], [4.42, 6.946, 11.628], [0.638, 4.596, 6.072], [3.612, 1.821, 12.75], [5.017, 7.252, 7.288], [1.749, 7.569, 11.317], [2.931, 6.94, 12.261], [9.304, 4.631, 7.965], [4.519, 5.859, 5.138], [5.155, 7.275, 5.661], [0.322, 10.137, 7.155], [6.99, 6.26, 11.986], [2.821, 7.777, 13.632], [6.736, 7.377, 5.277], [9.073, 5.652, 14.104], [4.384, 8.617, 5.24], [4.37, 9.854, 7.786], [8.119, 3.699, 12.467], [9.651, 3.303, 10.402], [9.526, 3.044, 11.982], [8.979, 3.137, 5.814], [8.778, 3.409, 14.838], [10.008, 3.449, 8.85], [2.232, 3.074, 10.946], [5.486, 1.732, 14.836], [3.749, 2.884, 22.342], [2.073, 6.45, 19.691], [8.992, 1.473, 21.856], [3.751, 1.512, 23.816], [2.002, 4.002, 22.039], [5.844, 7.431, 18.024], [0.25, 2.887, 22.337], [7.206, 2.548, 20.031], [5.331, 1.059, 19.779], [2.056, 2.569, 18.299], [5.498, 1.473, 21.855], [3.747, 6.771, 23.787], [3.942, 4.262, 16.207], [0.281, 7.834, 20.208], [6.909, 9.912, 16.393], [2.004, 9.258, 22.028], [5.568, 6.37, 19.723], [3.553, 0.022, 19.923], [7.25, 4.332, 23.86], [1.77, 10.291, 18.147], [3.746, 4.329, 23.862], [0.252, 8.142, 22.308], [5.498, 5.48, 23.425], [8.998, 3.999, 22.045], [5.345, 9.989, 18.373], [3.755, 9.568, 23.846], [9.002, 0.217, 23.433], [0.216, 9.055, 18.603], [5.497, 4.0, 22.05], [0.252, 4.332, 23.854], [7.252, 8.138, 22.312], [3.785, 3.693, 18.382], [0.249, 6.772, 23.779], [5.495, 6.727, 21.833], [3.839, 2.602, 20.203], [8.97, 6.23, 19.833], [5.507, 9.256, 22.03], [2.002, 6.731, 21.829], [9.372, 0.799, 15.598], [4.919, 1.983, 17.97], [7.247, 1.514, 23.817], [0.254, 9.569, 23.846], [0.251, 1.513, 23.807], [8.955, 1.035, 19.777], [3.754, 8.139, 22.309], [7.247, 6.772, 23.788], [5.326, 0.654, 16.369], [3.779, 7.825, 20.017], [3.672, 9.91, 16.285], [0.295, 2.637, 20.243], [8.994, 6.728, 21.83], [7.256, 9.568, 23.851], [7.311, 7.813, 20.126], [7.211, 5.245, 20.104], [1.902, 7.753, 18.133], [2.001, 5.48, 23.418], [9.56, 2.099, 18.207], [7.247, 2.885, 22.343], [0.205, 0.02, 20.088], [7.151, 9.06, 18.39], [8.999, 5.479, 23.42], [8.97, 10.0, 18.299], [8.873, 4.654, 18.377], [5.504, 0.217, 23.434], [2.005, 1.475, 21.854], [0.33, 3.757, 18.441], [9.002, 9.257, 22.028], [2.005, 0.218, 23.432], [5.728, 4.774, 18.114], [1.882, 1.206, 19.766], [3.458, 9.166, 18.308], [9.194, 7.452, 18.203], [7.327, 2.668, 17.125], [3.786, 6.923, 16.111], [7.154, 0.036, 19.901], [10.363, 8.471, 16.149], [7.275, 3.75, 18.586], [3.8, 5.268, 19.77], [2.67, 5.546, 16.197], [5.848, 6.139, 16.2], [2.092, 5.056, 17.959], [0.334, 9.865, 13.542], [7.93, 7.321, 16.016], [1.655, 5.165, 14.752], [9.043, 2.283, 16.341], [6.48, 4.78, 14.489], [8.579, 9.426, 14.92], [0.188, 3.37, 16.363], [10.42, 4.664, 14.986], [1.906, 9.096, 14.908], [10.314, 5.857, 16.445], [4.715, 3.375, 13.635], [9.721, 1.499, 12.388], [0.342, 5.32, 19.832]]}, "structure_after_r2SCAN": {"cell_angstrom": [10.5, 10.5, 29.0], "elements": "Si O Si Si Si O O Si O O Si O O O O O Si O Si O O O O Si O Si Si O O O O Si O O O Si Si Si O O O Si Si Si Si O Si O O O O O O Si O O Si O O O O O O O O O Si O O Si O O Hf Hf O O O O Hf O Hf O O O O O O O Hf O O O O Hf Hf O O O Hf Hf O O Hf Hf O O O Hf O O O O O O O Hf Hf O Hf O O O O O O O O Hf O Hf O Hf Hf O O Hf O Hf O Hf O Hf Hf O O O O O Ti O Ti Gd O O O O Ti O Gd O Ti Gd O Gd O O", "tags": "0001010000011000011101010110001101000011101101101010110000110100111010112122212111221112112122221221222122112211222122111122111212112112212211111111111111111111111111", "positions_angstrom": [[4.517, 4.554, 6.129], [3.075, 4.313, 6.823], [4.161, 9.939, 6.146], [8.218, 7.472, 12.092], [8.043, 7.101, 6.212], [4.075, 0.934, 10.217], [4.951, 3.144, 5.473], [3.866, 0.668, 8.627], [1.1, 3.578, 8.489], [8.564, 9.489, 8.578], [5.426, 1.963, 6.49], [10.153, 9.925, 10.773], [0.678, 3.725, 12.615], [9.339, 2.092, 8.218], [1.422, 2.11, 6.382], [8.844, 5.83, 5.616], [1.598, 0.598, 6.963], [8.055, 8.28, 13.446], [3.121, 1.651, 11.35], [8.023, 8.418, 10.797], [9.036, 8.365, 6.274], [5.249, 4.575, 12.042], [6.899, 2.22, 7.055], [8.538, 4.264, 14.068], [2.257, 0.732, 8.441], [5.677, 5.907, 11.237], [9.256, 8.907, 9.904], [7.51, 6.721, 7.71], [4.508, 1.939, 7.844], [8.569, 0.456, 6.321], [0.916, 5.355, 10.521], [0.454, 6.902, 10.812], [5.689, 4.797, 7.236], [9.784, 6.904, 11.961], [2.621, 10.382, 5.927], [6.006, 6.187, 8.008], [9.541, 4.578, 6.331], [8.461, 1.982, 6.836], [2.622, 5.495, 12.424], [5.833, 5.928, 9.599], [10.275, 7.662, 9.546], [9.264, 9.726, 7.11], [1.785, 4.429, 11.545], [10.531, 7.014, 16.472], [1.624, 3.633, 6.936], [1.805, 0.713, 11.506], [0.398, 0.142, 12.006], [5.227, 0.574, 5.675], [4.519, 7.077, 11.516], [0.638, 4.596, 6.072], [3.862, 1.713, 12.769], [5.017, 7.252, 7.288], [1.84, 7.655, 11.241], [3.052, 7.083, 12.191], [9.304, 4.631, 7.965], [4.519, 5.859, 5.138], [5.155, 7.275, 5.661], [0.322, 10.137, 7.155], [7.101, 6.326, 11.937], [3.065, 7.953, 13.554], [6.736, 7.377, 5.277], [9.698, 5.403, 14.286], [4.384, 8.617, 5.24], [4.37, 9.854, 7.786], [8.484, 3.677, 12.573], [9.797, 3.257, 10.416], [9.799, 2.956, 11.98], [8.979, 3.137, 5.814], [9.489, 3.089, 14.778], [10.008, 3.449, 8.85], [2.595, 3.181, 10.935], [5.856, 1.689, 14.842], [4.618, 2.678, 22.271], [2.897, 6.265, 19.659], [9.861, 1.267, 21.786], [4.62, 1.305, 23.746], [2.871, 3.795, 21.969], [6.449, 7.394, 17.964], [1.119, 2.681, 22.267], [8.047, 2.376, 19.99], [6.166, 0.951, 19.712], [2.878, 2.399, 18.246], [6.366, 1.267, 21.785], [4.616, 6.565, 23.716], [4.644, 4.236, 16.29], [1.16, 7.638, 20.18], [7.728, 9.89, 16.353], [2.873, 9.052, 21.957], [6.39, 6.222, 19.649], [4.418, -0.135, 19.883], [8.118, 4.126, 23.79], [2.63, 10.126, 18.119], [4.615, 4.123, 23.792], [1.121, 7.935, 22.238], [6.366, 5.273, 23.355], [9.867, 3.792, 21.975], [6.172, 9.933, 18.313], [4.624, 9.361, 23.776], [9.871, 0.011, 23.363], [1.12, 8.854, 18.557], [6.366, 3.793, 21.979], [1.12, 4.126, 23.784], [8.121, 7.932, 22.242], [4.558, 3.577, 18.289], [1.118, 6.565, 23.709], [6.364, 6.52, 21.763], [4.673, 2.438, 20.157], [9.847, 6.047, 19.752], [6.376, 9.05, 21.96], [2.87, 6.525, 21.759], [10.41, 0.553, 15.626], [5.715, 1.896, 17.919], [8.116, 1.307, 23.747], [1.122, 9.363, 23.776], [1.12, 1.306, 23.736], [9.806, 0.777, 19.733], [4.622, 7.933, 22.239], [8.116, 6.566, 23.718], [6.087, 0.562, 16.334], [4.653, 7.64, 20.039], [4.499, 9.788, 16.3], [1.159, 2.421, 20.206], [9.862, 6.522, 21.76], [8.125, 9.362, 23.781], [8.206, 7.613, 19.937], [8.066, 5.09, 20.033], [2.834, 7.59, 18.147], [2.87, 5.273, 23.348], [10.418, 1.861, 18.198], [8.116, 2.679, 22.272], [1.067, -0.181, 20.045], [7.918, 8.944, 18.284], [9.868, 5.273, 23.35], [9.81, 9.68, 18.299], [9.734, 4.472, 18.314], [6.373, 0.011, 23.364], [2.874, 1.269, 21.784], [1.151, 3.552, 18.471], [9.871, 9.05, 21.958], [2.874, 0.011, 23.361], [6.562, 4.663, 18.079], [2.742, 1.014, 19.707], [4.34, 9.019, 18.266], [10.499, 7.05, 18.102], [8.162, 2.445, 17.111], [4.278, 6.713, 15.796], [7.981, -0.13, 19.819], [11.334, 8.413, 16.113], [8.097, 3.605, 18.547], [4.631, 5.118, 19.672], [3.131, 5.404, 16.09], [6.337, 6.015, 16.148], [2.792, 4.895, 17.955], [0.598, 9.754, 13.357], [8.957, 7.258, 16.141], [2.585, 4.377, 14.634], [9.884, 2.026, 16.346], [7.094, 4.558, 14.676], [9.277, 9.211, 14.875], [0.883, 3.282, 16.361], [11.186, 4.319, 14.79], [2.373, 9.43, 14.772], [11.558, 5.839, 16.001], [4.853, 3.334, 13.777], [9.91, 1.408, 12.376], [1.173, 5.09, 19.875]]}, "run_times": ["melt and quench of 2 cells with the learned potential PET-MAD, 64 runs (166 atoms): 3,699 to 5,642 s each on 4 vCPUs (AMD EPYC).", "r²SCAN relaxation in VASP, 128 runs (166 atoms): 1,316 to 18,866 s each on 16 vCPUs (AMD EPYC, Intel Xeon).", "HSE06 single point in VASP, 4 runs (166 atoms): 1,279 to 2,992 s each on 16 vCPUs (AMD EPYC, Intel Xeon)."]}